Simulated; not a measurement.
{"material": "amorphous Al₀.₆Mg₀.₄O₀.₉₅N₀.₂₄ on 4H-SiC", "family": "amorphous insulators on GaN and silicon carbide", "design": {"channel": "4H-SiC", "host": "Al", "guest": "Mg", "share": 0.4, "nitrogen": 0.2}, "what": "one periodic stack of amorphous Al₀.₆Mg₀.₄O₀.₉₅N₀.₂₄ and 4H-SiC(0001), with two interfaces", "formula": "Al33Mg22C120H24N15O61Si120", "method": "Quenched from the melt with the learned potential PET-MAD, and partly relaxed in r²SCAN with the channel's inner planes held. The barriers use this stack's line-up, HSE06 edges for the channel, and dielectric-dependent PBE0 edges for the vibrating glass. The channel is two mirrored halves, whose backs are capped with hydrogen and face each other across a gap.", "check_against_measurements": {"summary": "Barriers for holes were compared with 18 photoemission values from three groups, mostly of simple oxides on GaN. A change of insulator within one group's values was 0.63 eV off, against 1.03 eV for predicting no change, but among the metal oxides alone it was hardly better than predicting no change. Barriers for electrons failed the same check (1.6 eV off, no better than no change), and oxynitrides, the interface's own dipole and the other properties are unchecked.", "properties": {"barrier for holes": {"bar": "missed, with an error in a change of 0.63 eV, where 0.5 was allowed and predicting no change gives 1.03", "least_change_taken_as_resolved": "0.65 eV"}}, "failed": {"barrier for electrons": "an error in a change of 1.63 eV, against a bar of 0.50 and 1.60 for predicting no change"}}, "known_limit": "Against 12 measured cases on GaN and SiC, ten of this method's conduction edges were within about 0.8 eV, as often high as low. MgO's was about 3 eV too low, and that of an oxide of Al and Ti 1.5 eV too high. So a change in the barrier for electrons between insulators was no better than predicting none.", "caveats": ["By our own rule, a cell is partly crystallised if its cations' strongest Bragg peak is over half a perfect crystal's. Glassy ones have 0.15 to 0.4 of it, and some lie between.", "The hybrid's gaps of these glasses can miss those of real films by about 2 eV either way. Silica's is 9.9 eV against a measured 8.9 (Afanas'ev and Stesmans, 2000), and MgO's barriers on GaN are 2.3 eV for holes and 0.1 for electrons, against a measured 1.2 and 2.8 (Supardan and colleagues, 2019)."], "against_photoemission": "This very pair wasn't compared. In the check's Al₂O₃ on 4H-SiC, the insulator's conduction edge over the channel's valence edge is 0.82 eV below one group's measured value, and the barrier for holes is 0.71 eV above one group's measured value. Nitrogen moves the valence edge, and this design may miss by another amount.", "quench_ps": 14.1, "partly_crystallised": false, "strongest_bragg_peak_of_the_cations": 0.276, "barriers_ev": {"electrons": 0.325, "holes": 1.823}, "r2scan_gap_at_one_k_point_ev": 2.48, "largest_force_left_ev_angstrom": 0.043, "structure_from_learned_potential": {"lattice_angstrom": [[9.228, 5.328, 0.0], [-9.228, 5.328, 0.0], [0.0, 0.0, 45.012]], "sites_fractional": [["Si", 0.9993, 0.4987, 0.6094], ["Si", 0.1707, 0.8387, 0.6083], ["Si", 0.0059, 0.0087, 0.6079], ["Si", 0.1733, 0.34, 0.6081], ["Si", 0.328, 0.6627, 0.6092], ["Si", 0.336, 0.1696, 0.6102], ["Si", 0.503, 0.5039, 0.608], ["Si", 0.6622, 0.8344, 0.6089], ["Si", 0.5005, 0.0069, 0.6087], ["Si", 0.6711, 0.3411, 0.6088], ["Si", 0.8383, 0.6831, 0.6124], ["Si", 0.8358, 0.1695, 0.6084], ["C", 0.1648, 0.6669, 0.5956], ["C", 0.3351, 0.0047, 0.5944], ["C", 0.1713, 0.1726, 0.5948], ["C", 0.3365, 0.5043, 0.5939], ["C", 0.4961, 0.8345, 0.5957], ["C", 0.5023, 0.3351, 0.595], ["C", 0.6701, 0.6725, 0.5953], ["C", 0.8334, 0.0017, 0.5958], ["C", 0.6706, 0.1722, 0.5953], ["C", 0.8375, 0.5106, 0.5965], ["C", 0.0036, 0.8404, 0.5952], ["C", 0.0022, 0.3347, 0.5946], ["Si", 0.1661, 0.6664, 0.5531], ["Si", 0.3336, 0.0011, 0.5528], ["Si", 0.1678, 0.1676, 0.5529], ["Si", 0.3339, 0.5009, 0.5525], ["Si", 0.4987, 0.8329, 0.5532], ["Si", 0.5002, 0.3331, 0.5531], ["Si", 0.6677, 0.6677, 0.5532], ["Si", 0.8332, 0.0002, 0.553], ["Si", 0.6673, 0.1678, 0.553], ["Si", 0.8342, 0.5028, 0.5537], ["Si", 0.0001, 0.834, 0.5531], ["Si", 0.0001, 0.3335, 0.5527], ["C", 0.1667, 0.5, 0.539], ["C", 0.3333, 0.8333, 0.539], ["C", 0.1667, 1.0, 0.539], ["C", 0.3333, 0.3333, 0.539], ["C", 0.5, 0.6667, 0.539], ["C", 0.5, 0.1667, 0.539], ["C", 0.6667, 0.5, 0.539], ["C", 0.8333, 0.8333, 0.539], ["C", 0.6667, 1.0, 0.539], ["C", 0.8333, 0.3333, 0.539], ["C", 0.0, 0.6667, 0.539], ["C", 0.0, 0.1667, 0.539], ["Si", 0.1667, 0.5, 0.4969], ["Si", 0.3333, 0.8333, 0.4969], ["Si", 0.1667, 1.0, 0.4969], ["Si", 0.3333, 0.3333, 0.4969], ["Si", 0.5, 0.6667, 0.4969], ["Si", 0.5, 0.1667, 0.4969], ["Si", 0.6667, 0.5, 0.4969], ["Si", 0.8333, 0.8333, 0.4969], ["Si", 0.6667, 1.0, 0.4969], ["Si", 0.8333, 0.3333, 0.4969], ["Si", 0.0, 0.6667, 0.4969], ["Si", 0.0, 0.1667, 0.4969], ["C", 0.1667, 0.6667, 0.4829], ["C", 0.3333, 0.0, 0.4829], ["C", 0.1667, 0.1667, 0.4829], ["C", 0.3333, 0.5, 0.4829], ["C", 0.5, 0.8333, 0.4829], ["C", 0.5, 0.3333, 0.4829], ["C", 0.6667, 0.6667, 0.4829], ["C", 0.8333, 0.0, 0.4829], ["C", 0.6667, 0.1667, 0.4829], ["C", 0.8333, 0.5, 0.4829], ["C", 0.0, 0.8333, 0.4829], ["C", 0.0, 0.3333, 0.4829], ["Si", 0.1667, 0.6667, 0.441], ["Si", 0.3333, 0.0, 0.441], ["Si", 0.1667, 0.1667, 0.441], ["Si", 0.3333, 0.5, 0.441], ["Si", 0.5, 0.8333, 0.441], ["Si", 0.5, 0.3333, 0.441], ["Si", 0.6667, 0.6667, 0.441], ["Si", 0.8333, 0.0, 0.441], ["Si", 0.6667, 0.1667, 0.441], ["Si", 0.8333, 0.5, 0.441], ["Si", 0.0, 0.8333, 0.441], ["Si", 0.0, 0.3333, 0.441], ["C", 1.0, 0.5, 0.4271], ["C", 0.1667, 0.8333, 0.4271], ["C", 0.0, 0.0, 0.4271], ["C", 0.1667, 0.3333, 0.4271], ["C", 0.3333, 0.6667, 0.4271], ["C", 0.3333, 0.1667, 0.4271], ["C", 0.5, 0.5, 0.4271], ["C", 0.6667, 0.8333, 0.4271], ["C", 0.5, 1.0, 0.4271], ["C", 0.6667, 0.3333, 0.4271], ["C", 0.8333, 0.6667, 0.4271], ["C", 0.8333, 0.1667, 0.4271], ["Si", 1.0, 0.5, 0.3851], ["Si", 0.1667, 0.8333, 0.3851], ["Si", 0.0, 0.0, 0.3851], ["Si", 0.1667, 0.3333, 0.3851], ["Si", 0.3333, 0.6667, 0.3851], ["Si", 0.3333, 0.1667, 0.3851], ["Si", 0.5, 0.5, 0.3851], ["Si", 0.6667, 0.8333, 0.3851], ["Si", 0.5, 1.0, 0.3851], ["Si", 0.6667, 0.3333, 0.3851], ["Si", 0.8333, 0.6667, 0.3851], ["Si", 0.8333, 0.1667, 0.3851], ["C", 0.1667, 0.6667, 0.3711], ["C", 0.3333, 0.0, 0.3711], ["C", 0.1667, 0.1667, 0.3711], ["C", 0.3333, 0.5, 0.3711], ["C", 0.5, 0.8333, 0.3711], ["C", 0.5, 0.3333, 0.3711], ["C", 0.6667, 0.6667, 0.3711], ["C", 0.8333, 0.0, 0.3711], ["C", 0.6667, 0.1667, 0.3711], ["C", 0.8333, 0.5, 0.3711], ["C", 0.0, 0.8333, 0.3711], ["C", 0.0, 0.3333, 0.3711], ["H", 0.1667, 0.6667, 0.3473], ["H", 0.3333, 0.0, 0.3473], ["H", 0.1667, 0.1667, 0.3473], ["H", 0.3333, 0.5, 0.3473], ["H", 0.5, 0.8333, 0.3473], ["H", 0.5, 0.3333, 0.3473], ["H", 0.6667, 0.6667, 0.3473], ["H", 0.8333, 0.0, 0.3473], ["H", 0.6667, 0.1667, 0.3473], ["H", 0.8333, 0.5, 0.3473], ["H", 0.0, 0.8333, 0.3473], ["H", 0.0, 0.3333, 0.3473], ["Si", 0.9935, 0.4988, 0.9985], ["Si", 0.1663, 0.8323, 0.9999], ["Si", 0.9989, 0.0031, 0.9973], ["Si", 0.1683, 0.3361, 0.0017], ["Si", 0.3327, 0.6674, 0.0002], ["Si", 0.327, 0.1609, 0.9997], ["Si", 0.5002, 0.4987, 0.0007], ["Si", 0.6661, 0.834, 0.0002], ["Si", 0.4996, 0.9991, 0.9995], ["Si", 0.6648, 0.3352, 0.0002], ["Si", 0.8336, 0.6673, 0.0008], ["Si", 0.8374, 0.1694, 0.0003], ["C", 0.1635, 0.6637, 0.0133], ["C", 0.3326, 0.9975, 0.0139], ["C", 0.1632, 0.1666, 0.0136], ["C", 0.3345, 0.5014, 0.0144], ["C", 0.4994, 0.8329, 0.014], ["C", 0.4972, 0.3307, 0.014], ["C", 0.6668, 0.6672, 0.0142], ["C", 0.8329, 0.0007, 0.0134], ["C", 0.6679, 0.1681, 0.0129], ["C", 0.8315, 0.5003, 0.0142], ["C", 0.0004, 0.8364, 0.0128], ["C", 0.0008, 0.3362, 0.0139], ["Si", 0.1659, 0.6659, 0.0556], ["Si", 0.3332, 0.9994, 0.0558], ["Si", 0.1656, 0.1662, 0.0558], ["Si", 0.3336, 0.5003, 0.0563], ["Si", 0.4998, 0.8332, 0.0559], ["Si", 0.4995, 0.3328, 0.0559], ["Si", 0.6667, 0.6668, 0.0561], ["Si", 0.8335, 0.0001, 0.0557], ["Si", 0.6667, 0.1668, 0.0556], ["Si", 0.8332, 0.5001, 0.0561], ["Si", 0.0003, 0.8345, 0.0554], ["Si", 0.0001, 0.3341, 0.056], ["C", 0.1667, 0.5, 0.0698], ["C", 0.3333, 0.8333, 0.0698], ["C", 0.1667, 1.0, 0.0698], ["C", 0.3333, 0.3333, 0.0698], ["C", 0.5, 0.6667, 0.0698], ["C", 0.5, 0.1667, 0.0698], ["C", 0.6667, 0.5, 0.0698], ["C", 0.8333, 0.8333, 0.0698], ["C", 0.6667, 1.0, 0.0698], ["C", 0.8333, 0.3333, 0.0698], ["C", 0.0, 0.6667, 0.0698], ["C", 0.0, 0.1667, 0.0698], ["Si", 0.1667, 0.5, 0.1119], ["Si", 0.3333, 0.8333, 0.1119], ["Si", 0.1667, 1.0, 0.1119], ["Si", 0.3333, 0.3333, 0.1119], ["Si", 0.5, 0.6667, 0.1119], ["Si", 0.5, 0.1667, 0.1119], ["Si", 0.6667, 0.5, 0.1119], ["Si", 0.8333, 0.8333, 0.1119], ["Si", 0.6667, 1.0, 0.1119], ["Si", 0.8333, 0.3333, 0.1119], ["Si", 0.0, 0.6667, 0.1119], ["Si", 0.0, 0.1667, 0.1119], ["C", 0.1667, 0.6667, 0.1259], ["C", 0.3333, 0.0, 0.1259], ["C", 0.1667, 0.1667, 0.1259], ["C", 0.3333, 0.5, 0.1259], ["C", 0.5, 0.8333, 0.1259], ["C", 0.5, 0.3333, 0.1259], ["C", 0.6667, 0.6667, 0.1259], ["C", 0.8333, 0.0, 0.1259], ["C", 0.6667, 0.1667, 0.1259], ["C", 0.8333, 0.5, 0.1259], ["C", 0.0, 0.8333, 0.1259], ["C", 0.0, 0.3333, 0.1259], ["Si", 0.1667, 0.6667, 0.1678], ["Si", 0.3333, 0.0, 0.1678], ["Si", 0.1667, 0.1667, 0.1678], ["Si", 0.3333, 0.5, 0.1678], ["Si", 0.5, 0.8333, 0.1678], ["Si", 0.5, 0.3333, 0.1678], ["Si", 0.6667, 0.6667, 0.1678], ["Si", 0.8333, 0.0, 0.1678], ["Si", 0.6667, 0.1667, 0.1678], ["Si", 0.8333, 0.5, 0.1678], ["Si", 0.0, 0.8333, 0.1678], ["Si", 0.0, 0.3333, 0.1678], ["C", 1.0, 0.5, 0.1817], ["C", 0.1667, 0.8333, 0.1817], ["C", 0.0, 0.0, 0.1817], ["C", 0.1667, 0.3333, 0.1817], ["C", 0.3333, 0.6667, 0.1817], ["C", 0.3333, 0.1667, 0.1817], ["C", 0.5, 0.5, 0.1817], ["C", 0.6667, 0.8333, 0.1817], ["C", 0.5, 1.0, 0.1817], ["C", 0.6667, 0.3333, 0.1817], ["C", 0.8333, 0.6667, 0.1817], ["C", 0.8333, 0.1667, 0.1817], ["Si", 1.0, 0.5, 0.2238], ["Si", 0.1667, 0.8333, 0.2238], ["Si", 0.0, 0.0, 0.2238], ["Si", 0.1667, 0.3333, 0.2238], ["Si", 0.3333, 0.6667, 0.2238], ["Si", 0.3333, 0.1667, 0.2238], ["Si", 0.5, 0.5, 0.2238], ["Si", 0.6667, 0.8333, 0.2238], ["Si", 0.5, 1.0, 0.2238], ["Si", 0.6667, 0.3333, 0.2238], ["Si", 0.8333, 0.6667, 0.2238], ["Si", 0.8333, 0.1667, 0.2238], ["C", 0.1667, 0.6667, 0.2378], ["C", 0.3333, 0.0, 0.2378], ["C", 0.1667, 0.1667, 0.2378], ["C", 0.3333, 0.5, 0.2378], ["C", 0.5, 0.8333, 0.2378], ["C", 0.5, 0.3333, 0.2378], ["C", 0.6667, 0.6667, 0.2378], ["C", 0.8333, 0.0, 0.2378], ["C", 0.6667, 0.1667, 0.2378], ["C", 0.8333, 0.5, 0.2378], ["C", 0.0, 0.8333, 0.2378], ["C", 0.0, 0.3333, 0.2378], ["H", 0.1667, 0.6667, 0.2615], ["H", 0.3333, 0.0, 0.2615], ["H", 0.1667, 0.1667, 0.2615], ["H", 0.3333, 0.5, 0.2615], ["H", 0.5, 0.8333, 0.2615], ["H", 0.5, 0.3333, 0.2615], ["H", 0.6667, 0.6667, 0.2615], ["H", 0.8333, 0.0, 0.2615], ["H", 0.6667, 0.1667, 0.2615], ["H", 0.8333, 0.5, 0.2615], ["H", 0.0, 0.8333, 0.2615], ["H", 0.0, 0.3333, 0.2615], ["Al", 0.3672, 0.4427, 0.8272], ["O", 0.3072, 0.4858, 0.6983], ["Al", 0.2743, 0.9293, 0.8298], ["O", 0.6711, 0.8286, 0.9633], ["Al", 0.1445, 0.5183, 0.8352], ["O", 0.3162, 0.1514, 0.9645], ["O", 0.115, 0.1016, 0.8967], ["O", 0.7873, 0.2407, 0.8007], ["N", 0.9573, 0.4872, 0.8484], ["O", 0.6102, 0.0528, 0.7456], ["O", 0.0472, 0.2777, 0.6901], ["Al", 0.8495, 0.1829, 0.893], ["O", 0.0369, 0.3619, 0.7439], ["Al", 0.9527, 0.116, 0.6698], ["N", 0.2804, 0.0927, 0.8501], ["O", 0.3487, 0.9756, 0.9002], ["O", 0.6383, 0.8743, 0.7991], ["Mg", 0.1156, 0.7056, 0.7749], ["Al", 0.4342, 0.2137, 0.8258], ["Mg", 0.1068, 0.1249, 0.8485], ["O", 0.3375, 0.467, 0.9107], ["Al", 0.5099, 0.7963, 0.8285], ["O", 0.802, 0.7387, 0.7569], ["N", 0.7188, 0.2125, 0.9133], ["Mg", 0.343, 0.8434, 0.9386], ["N", 0.1164, 0.9152, 0.7006], ["Al", 0.983, 0.6778, 0.8369], ["O", 0.9954, 0.014, 0.9614], ["O", 0.1897, 0.3603, 0.8478], ["O", 0.6591, 0.3428, 0.9632], ["N", 0.9715, 0.4861, 0.9595], ["O", 0.5226, 0.3674, 0.6943], ["O", 0.6459, 0.8359, 0.6456], ["N", 0.8423, 0.9731, 0.6965], ["O", 0.8586, 0.1827, 0.9634], ["O", 0.9895, 0.0535, 0.8107], ["N", 0.0234, 0.3529, 0.905], ["O", 0.9268, 0.54, 0.7539], ["O", 0.8238, 0.1667, 0.8543], ["Al", 0.67, 0.6693, 0.949], ["O", 0.8176, 0.621, 0.806], ["N", 0.2864, 0.7647, 0.7516], ["O", 0.4071, 0.8691, 0.844], ["Mg", 0.692, 0.6499, 0.8379], ["Al", 0.2285, 0.0654, 0.7288], ["O", 0.4104, 0.1115, 0.72], ["N", 0.8464, 0.7185, 0.6513], ["O", 0.1249, 0.5373, 0.7973], ["O", 0.3345, 0.6611, 0.9631], ["Mg", 0.472, 0.3008, 0.9455], ["O", 0.4969, 0.0099, 0.6445], ["Mg", 0.6751, 0.0283, 0.9401], ["Mg", 0.9503, 0.3892, 0.7794], ["Al", 0.5824, 0.2843, 0.7189], ["O", 0.8128, 0.9959, 0.9075], ["O", 0.1879, 0.3541, 0.6444], ["N", 0.7771, 0.3063, 0.7039], ["O", 0.9942, 0.4658, 0.6461], ["Al", 0.1667, 0.4868, 0.6691], ["O", 0.4573, 0.5522, 0.7547], ["Mg", 0.1914, 0.7613, 0.7099], ["Mg", 0.5886, 0.1622, 0.7777], ["O", 0.827, 0.6633, 0.9638], ["Mg", 0.162, 0.1554, 0.7818], ["Al", 0.4304, 0.37, 0.7621], ["Al", 0.7915, 0.3799, 0.9356], ["Al", 0.7708, 0.5559, 0.7675], ["O", 0.4816, 0.8272, 0.9049], ["O", 0.0916, 0.558, 0.6974], ["O", 0.8435, 0.1748, 0.6465], ["Al", 0.3063, 0.8004, 0.8808], ["Mg", 0.6361, 0.7726, 0.7627], ["N", 0.5012, 0.5042, 0.962], ["Al", 0.6344, 0.8143, 0.8934], ["Mg", 0.3587, 0.0273, 0.674], ["O", 0.1536, 0.7797, 0.8581], ["O", 0.3339, 0.1691, 0.6465], ["O", 0.225, 0.5885, 0.8711], ["Mg", 0.5493, 0.1632, 0.8867], ["O", 0.3092, 0.6475, 0.6462], ["O", 0.4126, 0.0661, 0.8028], ["N", 0.3612, 0.3123, 0.8011], ["Al", 0.0133, 0.3428, 0.9467], ["Al", 0.4812, 0.6086, 0.7155], ["O", 0.8688, 0.7138, 0.8597], ["N", 0.668, 0.6683, 0.9085], ["Al", 0.1634, 0.336, 0.7218], ["Al", 0.1979, 0.4187, 0.8863], ["Al", 0.9808, 0.9875, 0.923], ["O", 0.6078, 0.2637, 0.8455], ["O", 0.3801, 0.6115, 0.8166], ["Al", 0.2796, 0.0944, 0.891], ["O", 0.6329, 0.7947, 0.8546], ["N", 0.2535, 0.251, 0.7402], ["Al", 0.8232, 0.3247, 0.6639], ["O", 0.6929, 0.3531, 0.6453], ["O", 0.5108, 0.4837, 0.8504], ["Mg", 0.4696, 0.8314, 0.6626], ["O", 0.4432, 0.2632, 0.903], ["Mg", 0.6643, 0.5143, 0.6687], ["N", 0.6093, 0.373, 0.7575], ["O", 0.5039, 0.9887, 0.9635], ["Al", 0.0322, 0.5363, 0.8892], ["O", 0.6366, 0.652, 0.6949], ["O", 0.0138, 0.0192, 0.6454], ["O", 0.1738, 0.3605, 0.9637], ["Al", 0.4532, 0.8919, 0.7327], ["Al", 0.9521, 0.4438, 0.7216], ["Mg", 0.9372, 0.884, 0.7259], ["Al", 0.0361, 0.8668, 0.6637], ["Al", 0.8406, 0.687, 0.8971], ["O", 0.507, 0.5019, 0.6434], ["Al", 0.3431, 0.5109, 0.9482], ["Mg", 0.8054, 0.0601, 0.8154], ["O", 0.8742, 0.5422, 0.9102], ["Mg", 0.3107, 0.6113, 0.7732], ["Mg", 0.3634, 0.3473, 0.6686], ["Mg", 0.955, 0.8607, 0.7905], ["Mg", 0.5042, 0.4669, 0.8924], ["Al", 0.7446, 0.8042, 0.6735], ["O", 0.1719, 0.8504, 0.6445], ["O", 0.9798, 0.8203, 0.9188], ["O", 0.0917, 0.975, 0.7582], ["O", 0.1557, 0.6882, 0.9133], ["Al", 0.024, 0.6905, 0.9395], ["O", 0.3893, 0.8771, 0.6952], ["O", 0.5435, 0.7896, 0.7267], ["O", 0.0986, 0.8122, 0.808], ["Al", 0.789, 0.3047, 0.8384], ["O", 0.1642, 0.8173, 0.9636], ["Mg", 0.7606, 0.1016, 0.7167]]}, "structure_after_r2scan": {"lattice_angstrom": [[9.228, 5.328, 0.0], [-9.228, 5.328, 0.0], [0.0, 0.0, 45.012]], "sites_fractional": [["Si", 0.9982, 0.4959, 0.6092], ["Si", 0.1699, 0.8365, 0.6082], ["Si", 0.0048, 0.0059, 0.6078], ["Si", 0.1725, 0.3376, 0.608], ["Si", 0.3268, 0.6601, 0.6092], ["Si", 0.3348, 0.1667, 0.6101], ["Si", 0.5019, 0.5011, 0.6081], ["Si", 0.6613, 0.8315, 0.6088], ["Si", 0.4996, 0.0039, 0.6089], ["Si", 0.6699, 0.3379, 0.6086], ["Si", 0.8369, 0.6795, 0.6122], ["Si", 0.835, 0.1668, 0.6082], ["C", 0.1637, 0.6649, 0.5956], ["C", 0.3345, 0.0022, 0.5944], ["C", 0.17, 0.1701, 0.5948], ["C", 0.3359, 0.5022, 0.5939], ["C", 0.4956, 0.8324, 0.5957], ["C", 0.5015, 0.3329, 0.595], ["C", 0.6687, 0.6698, 0.5953], ["C", 0.8326, 0.9993, 0.5958], ["C", 0.6696, 0.1695, 0.5953], ["C", 0.8364, 0.5076, 0.5965], ["C", 0.0028, 0.838, 0.5951], ["C", 0.0014, 0.3324, 0.5945], ["Si", 0.1658, 0.666, 0.5532], ["Si", 0.3336, 0.0008, 0.5529], ["Si", 0.1677, 0.1673, 0.5529], ["Si", 0.3339, 0.5006, 0.5526], ["Si", 0.4984, 0.8324, 0.5533], ["Si", 0.5001, 0.3326, 0.5531], ["Si", 0.6675, 0.6671, 0.5533], ["Si", 0.8331, 0.9997, 0.553], ["Si", 0.6671, 0.1673, 0.5531], ["Si", 0.8342, 0.5024, 0.5537], ["Si", 1.0, 0.8337, 0.5531], ["Si", 0.0002, 0.3331, 0.5528], ["C", 0.1667, 0.5, 0.539], ["C", 0.3333, 0.8333, 0.539], ["C", 0.1667, 1.0, 0.539], ["C", 0.3333, 0.3333, 0.539], ["C", 0.5, 0.6667, 0.539], ["C", 0.5, 0.1667, 0.539], ["C", 0.6667, 0.5, 0.539], ["C", 0.8333, 0.8333, 0.539], ["C", 0.6667, 1.0, 0.539], ["C", 0.8333, 0.3333, 0.539], ["C", 0.0, 0.6667, 0.539], ["C", 0.0, 0.1667, 0.539], ["Si", 0.1667, 0.5, 0.4969], ["Si", 0.3333, 0.8333, 0.4969], ["Si", 0.1667, 1.0, 0.4969], ["Si", 0.3333, 0.3333, 0.4969], ["Si", 0.5, 0.6667, 0.4969], ["Si", 0.5, 0.1667, 0.4969], ["Si", 0.6667, 0.5, 0.4969], ["Si", 0.8333, 0.8333, 0.4969], ["Si", 0.6667, 1.0, 0.4969], ["Si", 0.8333, 0.3333, 0.4969], ["Si", 0.0, 0.6667, 0.4969], ["Si", 0.0, 0.1667, 0.4969], ["C", 0.1667, 0.6667, 0.4829], ["C", 0.3333, 0.0, 0.4829], ["C", 0.1667, 0.1667, 0.4829], ["C", 0.3333, 0.5, 0.4829], ["C", 0.5, 0.8333, 0.4829], ["C", 0.5, 0.3333, 0.4829], ["C", 0.6667, 0.6667, 0.4829], ["C", 0.8333, 0.0, 0.4829], ["C", 0.6667, 0.1667, 0.4829], ["C", 0.8333, 0.5, 0.4829], ["C", 0.0, 0.8333, 0.4829], ["C", 0.0, 0.3333, 0.4829], ["Si", 0.1667, 0.6667, 0.441], ["Si", 0.3333, 0.0, 0.441], ["Si", 0.1667, 0.1667, 0.441], ["Si", 0.3333, 0.5, 0.441], ["Si", 0.5, 0.8333, 0.441], ["Si", 0.5, 0.3333, 0.441], ["Si", 0.6667, 0.6667, 0.441], ["Si", 0.8333, 0.0, 0.441], ["Si", 0.6667, 0.1667, 0.441], ["Si", 0.8333, 0.5, 0.441], ["Si", 0.0, 0.8333, 0.441], ["Si", 0.0, 0.3333, 0.441], ["C", 1.0, 0.5, 0.4271], ["C", 0.1667, 0.8333, 0.4271], ["C", 0.0, 0.0, 0.4271], ["C", 0.1667, 0.3333, 0.4271], ["C", 0.3333, 0.6667, 0.4271], ["C", 0.3333, 0.1667, 0.4271], ["C", 0.5, 0.5, 0.4271], ["C", 0.6667, 0.8333, 0.4271], ["C", 0.5, 1.0, 0.4271], ["C", 0.6667, 0.3333, 0.4271], ["C", 0.8333, 0.6667, 0.4271], ["C", 0.8333, 0.1667, 0.4271], ["Si", 1.0, 0.5, 0.3851], ["Si", 0.1667, 0.8333, 0.3851], ["Si", 0.0, 0.0, 0.3851], ["Si", 0.1667, 0.3333, 0.3851], ["Si", 0.3333, 0.6667, 0.3851], ["Si", 0.3333, 0.1667, 0.3851], ["Si", 0.5, 0.5, 0.3851], ["Si", 0.6667, 0.8333, 0.3851], ["Si", 0.5, 1.0, 0.3851], ["Si", 0.6667, 0.3333, 0.3851], ["Si", 0.8333, 0.6667, 0.3851], ["Si", 0.8333, 0.1667, 0.3851], ["C", 0.1667, 0.6667, 0.3711], ["C", 0.3333, 0.0, 0.3711], ["C", 0.1667, 0.1667, 0.3711], ["C", 0.3333, 0.5, 0.3711], ["C", 0.5, 0.8333, 0.3711], ["C", 0.5, 0.3333, 0.3711], ["C", 0.6667, 0.6667, 0.3711], ["C", 0.8333, 0.0, 0.3711], ["C", 0.6667, 0.1667, 0.3711], ["C", 0.8333, 0.5, 0.3711], ["C", 0.0, 0.8333, 0.3711], ["C", 0.0, 0.3333, 0.3711], ["H", 0.1667, 0.6667, 0.3473], ["H", 0.3333, 0.0, 0.3473], ["H", 0.1667, 0.1667, 0.3473], ["H", 0.3333, 0.5, 0.3473], ["H", 0.5, 0.8333, 0.3473], ["H", 0.5, 0.3333, 0.3473], ["H", 0.6667, 0.6667, 0.3473], ["H", 0.8333, 0.0, 0.3473], ["H", 0.6667, 0.1667, 0.3473], ["H", 0.8333, 0.5, 0.3473], ["H", 0.0, 0.8333, 0.3473], ["H", 0.0, 0.3333, 0.3473], ["Si", 0.9925, 0.4963, 0.9985], ["Si", 0.1652, 0.8298, 0.9997], ["Si", 0.998, 0.0004, 0.9974], ["Si", 0.1673, 0.3338, 0.0017], ["Si", 0.3319, 0.6652, 0.0001], ["Si", 0.326, 0.1587, 0.9997], ["Si", 0.4992, 0.4965, 0.0006], ["Si", 0.6653, 0.8318, 0.0002], ["Si", 0.4985, 0.9968, 0.9994], ["Si", 0.6636, 0.3327, 0.0001], ["Si", 0.8327, 0.6652, 0.0008], ["Si", 0.8365, 0.167, 0.0006], ["C", 0.163, 0.6619, 0.0132], ["C", 0.3316, 0.9955, 0.0138], ["C", 0.1625, 0.1648, 0.0136], ["C", 0.3335, 0.4995, 0.0144], ["C", 0.4987, 0.831, 0.014], ["C", 0.4964, 0.3287, 0.014], ["C", 0.666, 0.6654, 0.0142], ["C", 0.8321, 0.9985, 0.0134], ["C", 0.667, 0.1662, 0.0128], ["C", 0.8305, 0.4983, 0.0141], ["C", 0.9998, 0.8341, 0.0128], ["C", 0.0001, 0.3342, 0.014], ["Si", 0.1658, 0.6654, 0.0555], ["Si", 0.333, 0.9989, 0.0556], ["Si", 0.1654, 0.1659, 0.0557], ["Si", 0.3335, 0.5, 0.0562], ["Si", 0.4996, 0.8328, 0.0558], ["Si", 0.4994, 0.3324, 0.0558], ["Si", 0.6666, 0.6665, 0.056], ["Si", 0.8333, 0.9997, 0.0556], ["Si", 0.6665, 0.1664, 0.0555], ["Si", 0.8331, 0.4997, 0.0559], ["Si", 0.0002, 0.8341, 0.0553], ["Si", 0.0, 0.3339, 0.056], ["C", 0.1667, 0.5, 0.0698], ["C", 0.3333, 0.8333, 0.0698], ["C", 0.1667, 1.0, 0.0698], ["C", 0.3333, 0.3333, 0.0698], ["C", 0.5, 0.6667, 0.0698], ["C", 0.5, 0.1667, 0.0698], ["C", 0.6667, 0.5, 0.0698], ["C", 0.8333, 0.8333, 0.0698], ["C", 0.6667, 1.0, 0.0698], ["C", 0.8333, 0.3333, 0.0698], ["C", 0.0, 0.6667, 0.0698], ["C", 0.0, 0.1667, 0.0698], ["Si", 0.1667, 0.5, 0.1119], ["Si", 0.3333, 0.8333, 0.1119], ["Si", 0.1667, 1.0, 0.1119], ["Si", 0.3333, 0.3333, 0.1119], ["Si", 0.5, 0.6667, 0.1119], ["Si", 0.5, 0.1667, 0.1119], ["Si", 0.6667, 0.5, 0.1119], ["Si", 0.8333, 0.8333, 0.1119], ["Si", 0.6667, 1.0, 0.1119], ["Si", 0.8333, 0.3333, 0.1119], ["Si", 0.0, 0.6667, 0.1119], ["Si", 0.0, 0.1667, 0.1119], ["C", 0.1667, 0.6667, 0.1259], ["C", 0.3333, 0.0, 0.1259], ["C", 0.1667, 0.1667, 0.1259], ["C", 0.3333, 0.5, 0.1259], ["C", 0.5, 0.8333, 0.1259], ["C", 0.5, 0.3333, 0.1259], ["C", 0.6667, 0.6667, 0.1259], ["C", 0.8333, 0.0, 0.1259], ["C", 0.6667, 0.1667, 0.1259], ["C", 0.8333, 0.5, 0.1259], ["C", 0.0, 0.8333, 0.1259], ["C", 0.0, 0.3333, 0.1259], ["Si", 0.1667, 0.6667, 0.1678], ["Si", 0.3333, 0.0, 0.1678], ["Si", 0.1667, 0.1667, 0.1678], ["Si", 0.3333, 0.5, 0.1678], ["Si", 0.5, 0.8333, 0.1678], ["Si", 0.5, 0.3333, 0.1678], ["Si", 0.6667, 0.6667, 0.1678], ["Si", 0.8333, 0.0, 0.1678], ["Si", 0.6667, 0.1667, 0.1678], ["Si", 0.8333, 0.5, 0.1678], ["Si", 0.0, 0.8333, 0.1678], ["Si", 0.0, 0.3333, 0.1678], ["C", 1.0, 0.5, 0.1817], ["C", 0.1667, 0.8333, 0.1817], ["C", 0.0, 0.0, 0.1817], ["C", 0.1667, 0.3333, 0.1817], ["C", 0.3333, 0.6667, 0.1817], ["C", 0.3333, 0.1667, 0.1817], ["C", 0.5, 0.5, 0.1817], ["C", 0.6667, 0.8333, 0.1817], ["C", 0.5, 1.0, 0.1817], ["C", 0.6667, 0.3333, 0.1817], ["C", 0.8333, 0.6667, 0.1817], ["C", 0.8333, 0.1667, 0.1817], ["Si", 1.0, 0.5, 0.2238], ["Si", 0.1667, 0.8333, 0.2238], ["Si", 0.0, 0.0, 0.2238], ["Si", 0.1667, 0.3333, 0.2238], ["Si", 0.3333, 0.6667, 0.2238], ["Si", 0.3333, 0.1667, 0.2238], ["Si", 0.5, 0.5, 0.2238], ["Si", 0.6667, 0.8333, 0.2238], ["Si", 0.5, 1.0, 0.2238], ["Si", 0.6667, 0.3333, 0.2238], ["Si", 0.8333, 0.6667, 0.2238], ["Si", 0.8333, 0.1667, 0.2238], ["C", 0.1667, 0.6667, 0.2378], ["C", 0.3333, 0.0, 0.2378], ["C", 0.1667, 0.1667, 0.2378], ["C", 0.3333, 0.5, 0.2378], ["C", 0.5, 0.8333, 0.2378], ["C", 0.5, 0.3333, 0.2378], ["C", 0.6667, 0.6667, 0.2378], ["C", 0.8333, 0.0, 0.2378], ["C", 0.6667, 0.1667, 0.2378], ["C", 0.8333, 0.5, 0.2378], ["C", 0.0, 0.8333, 0.2378], ["C", 0.0, 0.3333, 0.2378], ["H", 0.1667, 0.6667, 0.2615], ["H", 0.3333, 0.0, 0.2615], ["H", 0.1667, 0.1667, 0.2615], ["H", 0.3333, 0.5, 0.2615], ["H", 0.5, 0.8333, 0.2615], ["H", 0.5, 0.3333, 0.2615], ["H", 0.6667, 0.6667, 0.2615], ["H", 0.8333, 0.0, 0.2615], ["H", 0.6667, 0.1667, 0.2615], ["H", 0.8333, 0.5, 0.2615], ["H", 0.0, 0.8333, 0.2615], ["H", 0.0, 0.3333, 0.2615], ["Al", 0.3652, 0.4313, 0.8273], ["O", 0.3051, 0.4773, 0.6986], ["Al", 0.2706, 0.9162, 0.83], ["O", 0.6695, 0.825, 0.9633], ["Al", 0.1404, 0.5048, 0.8353], ["O", 0.3149, 0.149, 0.9646], ["O", 0.1134, 0.0926, 0.8967], ["O", 0.7841, 0.2269, 0.8009], ["N", 0.954, 0.4749, 0.8484], ["O", 0.6055, 0.0402, 0.7451], ["O", 0.0469, 0.2683, 0.6899], ["Al", 0.8479, 0.1748, 0.8932], ["O", 0.0286, 0.3456, 0.7435], ["Al", 0.9487, 0.1081, 0.6697], ["N", 0.2776, 0.0794, 0.8501], ["O", 0.346, 0.9655, 0.9004], ["O", 0.6349, 0.8617, 0.7991], ["Mg", 0.1111, 0.6905, 0.7749], ["Al", 0.4296, 0.1996, 0.8255], ["Mg", 0.1047, 0.1118, 0.8485], ["O", 0.3356, 0.4583, 0.9109], ["Al", 0.5072, 0.7849, 0.8286], ["O", 0.7993, 0.7262, 0.7566], ["N", 0.718, 0.2054, 0.9134], ["Mg", 0.3415, 0.8383, 0.9384], ["N", 0.1126, 0.9067, 0.7004], ["Al", 0.9796, 0.665, 0.8371], ["O", 0.9939, 0.0087, 0.9614], ["O", 0.187, 0.3491, 0.8479], ["O", 0.6568, 0.3389, 0.9631], ["N", 0.97, 0.4821, 0.9594], ["O", 0.5199, 0.3615, 0.6944], ["O", 0.6443, 0.8297, 0.6455], ["N", 0.8383, 0.9649, 0.6964], ["O", 0.8583, 0.1799, 0.9637], ["O", 0.9851, 0.0388, 0.8112], ["N", 0.0215, 0.3454, 0.9052], ["O", 0.9221, 0.5263, 0.7542], ["O", 0.8204, 0.1556, 0.8547], ["Al", 0.6687, 0.6656, 0.9492], ["O", 0.814, 0.6098, 0.8058], ["N", 0.2818, 0.7516, 0.7514], ["O", 0.4036, 0.8566, 0.8439], ["Mg", 0.6907, 0.6414, 0.8376], ["Al", 0.2242, 0.0555, 0.7286], ["O", 0.4056, 0.1036, 0.7192], ["N", 0.8446, 0.7135, 0.6511], ["O", 0.1228, 0.5208, 0.7972], ["O", 0.3339, 0.6575, 0.9631], ["Mg", 0.4697, 0.2975, 0.9454], ["O", 0.4952, 0.0042, 0.6447], ["Mg", 0.676, 0.0226, 0.9408], ["Mg", 0.9466, 0.3745, 0.7793], ["Al", 0.5783, 0.2757, 0.7186], ["O", 0.8116, 0.9882, 0.9077], ["O", 0.1874, 0.3513, 0.6442], ["N", 0.7725, 0.2979, 0.7035], ["O", 0.9921, 0.4618, 0.646], ["Al", 0.1657, 0.4811, 0.6688], ["O", 0.4558, 0.5402, 0.7549], ["Mg", 0.1868, 0.7514, 0.71], ["Mg", 0.5841, 0.1474, 0.7778], ["O", 0.8248, 0.6595, 0.9639], ["Mg", 0.1574, 0.1432, 0.782], ["Al", 0.426, 0.3572, 0.7622], ["Al", 0.7889, 0.3725, 0.9357], ["Al", 0.7661, 0.5426, 0.7675], ["O", 0.4774, 0.8159, 0.9044], ["O", 0.0873, 0.547, 0.6976], ["O", 0.8421, 0.1702, 0.6463], ["Al", 0.3039, 0.789, 0.8809], ["Mg", 0.6343, 0.7611, 0.7626], ["N", 0.4998, 0.5012, 0.9621], ["Al", 0.6334, 0.8078, 0.8933], ["Mg", 0.3542, 0.0187, 0.6736], ["O", 0.1496, 0.7661, 0.8582], ["O", 0.3315, 0.1637, 0.6463], ["O", 0.2218, 0.5768, 0.871], ["Mg", 0.5471, 0.1539, 0.8869], ["O", 0.3072, 0.6434, 0.6462], ["O", 0.4077, 0.0521, 0.8026], ["N", 0.3571, 0.2992, 0.8012], ["Al", 0.0121, 0.3385, 0.9468], ["Al", 0.4805, 0.5961, 0.7156], ["O", 0.8662, 0.7033, 0.8596], ["N", 0.6667, 0.6623, 0.9085], ["Al", 0.1603, 0.3258, 0.7217], ["Al", 0.1955, 0.4084, 0.8865], ["Al", 0.9801, 0.9799, 0.9232], ["O", 0.6042, 0.2512, 0.8452], ["O", 0.3797, 0.6009, 0.8166], ["Al", 0.2778, 0.0848, 0.8909], ["O", 0.635, 0.7899, 0.8545], ["N", 0.249, 0.2398, 0.7403], ["Al", 0.8216, 0.3197, 0.6636], ["O", 0.6917, 0.3484, 0.6452], ["O", 0.5098, 0.4767, 0.8504], ["Mg", 0.4686, 0.8261, 0.6625], ["O", 0.4414, 0.255, 0.9028], ["Mg", 0.663, 0.5068, 0.6687], ["N", 0.6048, 0.36, 0.7575], ["O", 0.5026, 0.9849, 0.9634], ["Al", 0.0304, 0.5281, 0.8889], ["O", 0.6376, 0.6449, 0.695], ["O", 0.0114, 0.0137, 0.6454], ["O", 0.1731, 0.3588, 0.9639], ["Al", 0.4492, 0.8777, 0.7326], ["Al", 0.9472, 0.4316, 0.7217], ["Mg", 0.9324, 0.874, 0.7257], ["Al", 0.033, 0.8603, 0.6635], ["Al", 0.8389, 0.6796, 0.8971], ["O", 0.5055, 0.4963, 0.6436], ["Al", 0.3421, 0.5074, 0.948], ["Mg", 0.8008, 0.0453, 0.8164], ["O", 0.8709, 0.534, 0.9102], ["Mg", 0.3115, 0.6024, 0.7734], ["Mg", 0.3606, 0.3403, 0.6683], ["Mg", 0.9528, 0.8476, 0.7904], ["Mg", 0.5031, 0.46, 0.8922], ["Al", 0.742, 0.7962, 0.6733], ["O", 0.1703, 0.8475, 0.6444], ["O", 0.9784, 0.8125, 0.9186], ["O", 0.0869, 0.964, 0.7581], ["O", 0.1533, 0.6785, 0.9133], ["Al", 0.0222, 0.6819, 0.9395], ["O", 0.3855, 0.8675, 0.6953], ["O", 0.539, 0.776, 0.7268], ["O", 0.0954, 0.7984, 0.808], ["Al", 0.7854, 0.2924, 0.8383], ["O", 0.1617, 0.8117, 0.9634], ["Mg", 0.7561, 0.0912, 0.7164]]}, "definitions": "The barrier for holes is the channel's valence edge less the insulator's, and that for electrons is the insulator's conduction edge less the channel's. By our own rule, the glass's valence edge passes over one filled level for every 20 anions, which in oxides usually puts it 0.2 to 0.7 eV under the highest, and with nitrogen can put it further. Its conduction edge passes over up to as many empty levels that are spread over fewer than ten atoms.", "run_times": ["r²SCAN and HSE06 on the channel's crystal (8 atoms): 8 s on 16 vCPUs (Intel Xeon).", "melt, quench and vibrations of the glass with PET-MAD, 6 runs (131 atoms): 2,327 to 3,266 s each on 4 vCPUs (AMD EPYC).", "r²SCAN relaxation of the glass in the DFT code, 6 runs (131 atoms): 96 to 586 s each on 16 vCPUs (AMD EPYC, Intel Xeon).", "levels of the glass in the DFT code, once with HSE06 and twice with dielectric-dependent PBE0, 6 runs (131 atoms): 287 to 531 s each on 16 vCPUs (AMD EPYC, Intel Xeon).", "melt and quench of the insulator on the channel with PET-MAD, 10 runs (299 atoms): 925 to 2,479 s each on 16 vCPUs (AMD EPYC, Intel Xeon).", "r²SCAN relaxation of the stack in the DFT code, 10 runs (395 atoms): 155 to 489 s each on 16 vCPUs (AMD EPYC, Intel Xeon)."]}